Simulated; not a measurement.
{"material": "NiSi", "structure_type": "space group Pmmn", "space_group": "Pmmn (59)", "method": "Plane-wave PAW DFT, on a perfect, fully ordered crystal. r²SCAN, PBEsol and RPBE each relaxed it at 0 K within its space group, and searched its primitive cell for a lower electronic or magnetic state. Each keeps its own lattice. The main method is r²SCAN, whose lattice and moments any further method takes, with no such search. Spin–orbit coupling is left out unless it's named. The linearised Boltzmann equation was solved with harmonic phonons and their couplings from density-functional perturbation theory. It leaves out thermal expansion, anharmonicity, defects, and scattering by other electrons or by spins. A mean resistivity is that of the mean conductivity. A mean free path is the Fermi surface's ρλ over the resistivity, unless it's weighted by the current.", "lab_check": "This method missed its lab check. At room temperature the main method differed from the measured phonon-limited resistivities of 10 compounds by a factor of 1.6 on average (7 too low). Studies of one compound can differ by 70%. It differed from 16 less certain values, most of which include defects' resistance, by a factor of 1.9 on average (15 too low).", "conventional_cell_by_method": {"r²SCAN": {"a_A": 2.9519, "b_A": 3.2825, "c_A": 4.6689}, "PBEsol": {"a_A": 2.9514, "b_A": 3.276, "c_A": 4.6738}, "RPBE": {"a_A": 3.0454, "b_A": 3.3078, "c_A": 4.7445}}, "primitive_cell_in_r²SCAN": {"vectors_A": [[2.9519, 0.0, 0.0], [0.0, 3.2825, 0.0], [0.0, 0.0, 4.6689]], "fractional_sites": [["Ni", 0.0, 0.0, 0.1568], ["Ni", 0.5, 0.5, 0.8432], ["Si", 0.0, 0.0, 0.6566], ["Si", 0.5, 0.5, 0.3434]]}, "by_method": {"r²SCAN": {"resistivity_uohm_cm": {"295 K": {"along a": 11.4, "along b": 10.9, "along c": 6.81, "mean": 9.2}, "373 K": {"along a": 15.0, "along b": 14.4, "along c": 9.0, "mean": 12.1}, "673 K": {"along a": 28.3, "along b": 27.0, "along c": 17.2, "mean": 23.0}}, "at_295_K": {"mean_free_path_nm": {"along a": 12.7, "along b": 14.6, "along c": 16.2}, "current_weighted_mean_free_path_nm": {"along a": 14.2, "along b": 16.3, "along c": 17.6}}, "on_the_0_K_Fermi_surface": {"electron_phonon_coupling": 0.204, "transport_coupling": {"along a": 0.298, "along b": 0.255, "along c": 0.202}, "log_mean_phonon_meV": 22.0, "squared_plasma_energy_eV2": {"along a": 24.5, "along b": 23.2, "along c": 29.9}}}, "PBEsol": {"resistivity_uohm_cm": {"295 K": {"along a": 11.3, "along b": 10.9, "along c": 6.83, "mean": 9.18}, "373 K": {"along a": 14.8, "along b": 14.3, "along c": 9.0, "mean": 12.1}, "673 K": {"along a": 28.0, "along b": 26.8, "along c": 17.3, "mean": 22.9}}, "at_295_K": {"mean_free_path_nm": {"along a": 12.3, "along b": 14.2, "along c": 15.7}, "current_weighted_mean_free_path_nm": {"along a": 13.8, "along b": 15.8, "along c": 16.8}}, "on_the_0_K_Fermi_surface": {"electron_phonon_coupling": 0.202, "transport_coupling": {"along a": 0.298, "along b": 0.253, "along c": 0.2}, "log_mean_phonon_meV": 21.3, "squared_plasma_energy_eV2": {"along a": 24.6, "along b": 23.3, "along c": 29.7}}}, "RPBE": {"resistivity_uohm_cm": {"295 K": {"along a": 12.8, "along b": 12.3, "along c": 7.67, "mean": 10.3}, "373 K": {"along a": 16.7, "along b": 16.0, "along c": 10.1, "mean": 13.5}, "673 K": {"along a": 31.3, "along b": 29.9, "along c": 19.3, "mean": 25.6}}, "at_295_K": {"mean_free_path_nm": {"along a": 10.8, "along b": 12.5, "along c": 13.9}, "current_weighted_mean_free_path_nm": {"along a": 12.2, "along b": 14.0, "along c": 14.9}}, "on_the_0_K_Fermi_surface": {"electron_phonon_coupling": 0.218, "transport_coupling": {"along a": 0.334, "along b": 0.276, "along c": 0.214}, "log_mean_phonon_meV": 19.6, "squared_plasma_energy_eV2": {"along a": 24.4, "along b": 22.7, "along c": 28.7}}}}, "mean_resistivity_at_295_K": {"range_across_methods_as_percent_of_their_mean": 12.0, "over_copper's_in_the_same_functional": {"r²SCAN": 5.55, "PBEsol": 5.66, "RPBE": 5.54}}, "convergence_in_r²SCAN_at_295_K": {"meshes": {"electrons": [20, 16, 12], "phonons": [5, 4, 3], "scattering": [20, 16, 12]}, "compared_with": "only a scattering mesh of half the divisions", "largest_change_of_the_resistivity_along_an_axis_percent": -0.7}, "run_times": ["r²SCAN relaxation of the crystal, with a search for lower electronic states, in the DFT code (4 atoms): 127 s on 32 vCPUs (AMD EPYC).", "PBEsol relaxation of the crystal, with a search for lower electronic states, in the DFT code (4 atoms): 41 s on 32 vCPUs (AMD EPYC).", "RPBE relaxation of the crystal, with a search for lower electronic states, in the DFT code (4 atoms): 33 s on 32 vCPUs (AMD EPYC).", "r²SCAN phonons and phonon-limited resistivity, in the DFT code, 2 runs (4 atoms): 73 to 102 s each on one H100.", "PBEsol phonons and phonon-limited resistivity, in the DFT code (4 atoms): 579 s on 32 vCPUs (Intel Xeon).", "RPBE phonons and phonon-limited resistivity, in the DFT code (4 atoms): 60 s on one H100.", "PBEsol phonons and phonon-limited resistivity, in the DFT code (4 atoms): 57 s on one H100.", "RPBE phonons and phonon-limited resistivity, in the DFT code (4 atoms): 1,910 s on 32 vCPUs (Intel Xeon)."]}